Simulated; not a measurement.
{"formula": "CaRuF6", "space_group": "R-3", "property": "a calculation that gave no result", "of": {"calculation": "magnetocrystalline anisotropy", "settings": {"functional": "r2SCAN", "self-consistent": false}}, "method": {"name": "magnetocrystalline anisotropy, for the crystal as relaxed in r²SCAN", "program": "dft"}, "notes": ["The remaining notes are on the crystal's structure and ground state.", "r²SCAN can choose the wrong magnetic order, or give one to a crystal that really has none."], "caution": "The crystal's structure or ground state is in some doubt; see the notes after the results.", "structure": {"cell": {"a": 5.289, "c": 14.831}, "sites": [["Ca", "3a", 0, 0, 0], ["Ru", "3b", 0, 0, 0.5], ["F", "18f", -0.0479, 0.3186, 0.9101]], "relaxed_in": "r²SCAN", "starting_structure": "a calculated one from the Open Quantum Materials Database"}, "ground_state": {"method": "r²SCAN", "program": "dft", "energy_above_hull_meV_per_atom": 0, "magnetic_order": "ferromagnetic", "kind_of_order_is_decided_in_this_method": false}, "notes_on_the_results": {"notes": ["The anisotropy is not settled, since second variation couldn't be solved, and self-consistent runs alone aren't made for an order of so low a symmetry. The finest k-mesh has 125 points, with a smearing of 0.05 eV.", "The remaining notes are on the crystal's structure and ground state.", "The magnetic order is undecided, since the lowest states are too close to rank with confidence.", "A distortion to a lower symmetry strains the crystal by up to 0.8% and shifts atoms by up to 0.03 Å, which is averaged out in the structure that is given.", "Without a U, the gap in r²SCAN of a compound with moments on an open d shell can be several times too narrow.", "The ground state leaves out spin–orbit coupling, which is strong on Ru, and can change or remove the moments, and with them the order and any gap."]}, "run_times": {"this_calculation": ["r²SCAN single point with force-theorem magnetic anisotropy, stopped by an error (8 atoms, 5×5×5 k-mesh, spin-polarised): 24 s on 16 vCPUs (AMD EPYC).", "r²SCAN single point (8 atoms, 5×5×5 k-mesh, spin-polarised): 36 s on 4 vCPUs (AMD EPYC).", "pymatgen, Ewald sums of magnetic dipoles: 1 s on 4 vCPUs (Intel Xeon).", "Together these used 8.9 vCPU-minutes."]}}